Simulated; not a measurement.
{"reaction": "[PbCl₃(H₂O)]⁻ + Cl⁻ ⇌ [PbCl₄]²⁻ + H₂O", "what": "Binding of Cl⁻, to give Pb(II) with 4 × chloride, at a net charge of −2", "ligand": {"name": "chloride", "as_a_neutral_molecule": "HCl", "SMILES_without_its_movable_protons,_and_with_its_donors_numbered": "[Cl-:1]"}, "about": "An equilibrium in water at 25 °C and infinite dilution, of the sort that decides what wet etches, cleans and polishes dissolve and keep in solution. A complex here has one central atom, and is given in its lowest form found, with whatever number of bound waters that has. Ions and ligands are crossed to fill series, so many of these species would really precipitate, polymerise or react further, or form too slowly to be seen, and none of that is considered.", "series": ["Binding of Cl⁻, to give M(II) with 4 × chloride, at a net charge of −2", "Binding of L, with a charge of −1, to give Pb(II) with 4 × L, at a net charge of −2", "Binding of Cl⁻, to give Pb(II) with n × chloride, at a net charge of +2 − n"], "method": {"solvent": "There are two models of the water, both inside a continuum. The fuller one gives each solute 12 explicit outer waters, beyond any that are bound to its centre. The other has no outer waters. The continuum has no hydrogen bonds, and hydrates small or highly charged ions too weakly, so without outer waters a reaction that neutralises charge is often too favourable by many powers of ten.", "structures": "The learned potential OrbMol-v2, with a cheap continuum and corrections from DFT, searched the number of bound waters, the donors, the protons' places, the shape and the conformation. The lowest forms were then relaxed in B3LYP-D4 by PySCF, in C-PCM water with SMD's radii, with def2-SVP on H to F, def2-TZVP on heavier atoms (less the main groups' f functions), and diffuse functions on N, chalcogens and halogens. They were ranked by their free energy in ωB97M-V, the main method, less 8 kJ/mol for each bound water, which is our estimate of its gain from outer waters. The lowest was given outer waters, as were any close second and any likely form with one or two more bound waters, which may last only among outer ones. The lowest of those was then taken, by that method and the potential's vibrations, or by DFT's own where those were in doubt. It's used in every method. The model with no outer waters uses the form from which that cluster was begun, which needn't be its own lowest. Except under its clusters, a species is described below as it is with no outer waters.", "outer_waters": "The learned potential searched about 250 arrangements of the outer waters on that form, and B3LYP-D4 relaxed the whole of the likeliest cluster in which the solute keeps its protons and ligands. Its vibrations are from one-sided differences of DFT's forces, less the potential's estimate of their anharmonic error. A solute X has the chemical potential of X(H₂O)₁₂, less that of (H₂O)₁₂ at a twelfth of the liquid's concentration. One minimum so stands for the liquid's many arrangements. Bound waters may come off as it relaxes, which leaves more than 12 outer ones, and those further ones are subtracted at water's own chemical potential. The solute's conformation isn't searched again among the waters, so it may keep an inner hydrogen bond that they would really open. A free ligand, or an ion with only water's ligands, usually has the mean of two or three independent searches. Any CCSD(T) value with outer waters is ωB97M-V's, plus what CCSD(T) changes in the reaction without them, in which each proton is for this counted as H₃O⁺ less H₂O. There is none if a species has another form among the waters.", "free_energies": "All methods share the terms for nuclear motion: a rigid rotor with B3LYP-D4's unscaled harmonic vibrations, from differences of its forces, with Grimme's free-rotor entropy for modes under about 100 cm⁻¹. Small imaginary wavenumbers, which waters' nearly free turns often give, count as real. The terms include the spin's multiplicity and the symmetry number, which for a complex and its clusters is that of its donors on the nearest ideal polyhedron, halved if it's chiral and its ligand isn't. A linear complex has the whole molecule's, if that is larger. Other forms, conformers and orbital degeneracy aren't counted. Solutes are at 1 mol/L, and water is the pure liquid.", "energies": "Final energies are single points by PySCF, in the def2-TZVPD basis with density fitting, in SMD's continuum of water at 25 °C, with SMD18's radii for Br and I and at least 2 Å for each metal. Elements past Kr have def2's scalar-relativistic core potentials, and there is no other relativity, no spin–orbit coupling and no counterpoise correction. The second continuum is C-PCM, with 1.2 times the van der Waals radii (1.32 Å for H, and at least 2.4 Å for metals) and no surface tensions. The values in a vacuum are on the same structures. There most ions with two or more negative charges don't bind their last electrons, which only the basis holds in. CCSD(T) is a composite estimate of its basis limit in a vacuum, with ωB97M-V's solvation energy added: Hartree–Fock in quadruple zeta, MP2's correlation extrapolated from triple and quadruple zeta (both by PySCF), and Psi4's DLPNO-CCSD(T) less its local MP2 in triple zeta, with its normal cut-offs, but for a tight one on pairs and looser ones on triples. The bases are jun-cc-pV(n+d)Z for H, B to F and Al to Cl, cc-pwCVnZ for the d block, and aug-cc-pwCVnZ less its highest diffuse shell for the heavier p block, with core potentials from Cu on. The d block's outer cores and the heavier p block's d shells are correlated, and other cores are frozen. On 14 small reactions of ours, the local approximation was 0.014 eV (0.6% of their mean size) from canonical CCSD(T) on average, and at most 0.04 eV (3%), and bound every complex a little too weakly.", "water": "With outer waters, a water molecule's chemical potential is the step from (H₂O)₁₂ to (H₂O)₁₃, by the means of about 16 searches of each. Without them, it's that of one molecule in the continuum, at 55.34 mol/L.", "properties": "Charges, spins and Wiberg's bond orders are of ωB97M-V's orbitals in SMD, in intrinsic atomic orbitals that are built on the free atoms' Hartree–Fock orbitals. The frontier levels are that calculation's too, where the lowest empty one is often a diffuse state, and the dipole is about the centre of mass.", "tests": "Of 464 species that were searched again with twice the starts, 13 came out over 14 kJ/mol lower with outer waters, which is 2.5 powers of ten in a constant, and 13 as much higher. The largest fall was 25 kJ/mol. Of 925 searches of outer waters on ions that had several, 1 ended over 25 kJ/mol above their middle one, or the lower of two. Such a stray is left out, but wouldn't be noticed in a complex with a ligand, which nearly always has only one. In 189 reactions with no outer waters, ωB97M-V/def2-QZVPPD was 2.9 kJ/mol from the main method on average (4.2% of their free energies' mean size). In 189 reactions with no outer waters, ωB97M-V by Psi4 was 0.9 kJ/mol from the main method on average (1.3% of their free energies' mean size).", "runs": "The runs below include those on rival forms, whose warnings needn't apply to the forms that are used."}, "results": [{"model": "with 12 outer waters", "equation": "[PbCl₃(H₂O)]⁻ + Cl⁻ ⇌ [PbCl₄]²⁻ + H₂O", "known_error": "Against 553 binding constants that were measured, or follow from measured constants, ωB97M-V's values with 12 outer waters were 2.5 powers of ten off on average (50% of their mean size), with a mean error of +1.8. The other methods' average misses were: PBE0-D3(BJ) 3.3, r²SCAN-D4 2.9, CCSD(T) 2.5 (on 131). Between like-charged cases that differ only in the ion or the ligand, the 2741 changes were off by 67% of their measured mean size, and 92% of the 1754 of a power of ten or more had the right sign. Within one oxidation state, the 2708 changes were off by 67% of their measured mean size, and 92% of the 1736 of a power of ten or more had the right sign. The check of ωB97M-V, whose marks were 2 powers of ten, 50% and 85%, was missed. For the 270 with a ligand that we class, like this one, as binding by one donor, the mean error was +0.3, with a standard deviation of 1.9. For the 12 with this case's charges, the mean error was −0.8, with a standard deviation of 2.0. For the 24 with this ion, the mean error was +0.6, with a standard deviation of 2.6. For the 39 with this ligand, the mean error was −1.0, with a standard deviation of 2.0.", "scatter": "Independent searches of one solute's outer waters scatter by about 6 kJ/mol, which here is a standard deviation of about 1.5 in the value.", "log₁₀ K of binding": {"ωB97M-V": -0.1, "PBE0-D3(BJ)": -1.1, "r²SCAN-D4": -1.1}, "agreement": "The 3 methods agree in sign, and span 1.0. They share the structures and the model of the water, whose errors aren't in that spread."}, {"model": "with no outer waters", "equation": "[PbCl₃]⁻ + Cl⁻ + H₂O ⇌ [PbCl₄(H₂O)]²⁻", "known_error": "Against 553 binding constants that were measured, or follow from measured constants, ωB97M-V's values with no outer waters were 9.3 powers of ten off on average (185% of their mean size), with a mean error of +9.3. The other methods' average misses were: PBE0-D3(BJ) 10.0, r²SCAN-D4 10.1, LC-ωPBE-D3(BJ) 10.4, CCSD(T) 9.1 (on 188). Between like-charged cases that differ only in the ion or the ligand, the 2741 changes were off by 121% of their measured mean size, and 93% of the 1754 of a power of ten or more had the right sign. Within one oxidation state, the 2708 changes were off by 120% of their measured mean size, and 93% of the 1736 of a power of ten or more had the right sign. The check of ωB97M-V, whose marks were 2 powers of ten, 50% and 85%, was missed. For the 270 with a ligand that we class, like this one, as binding by one donor, the mean error was +6.9, with a standard deviation of 5.1. For the 12 with this case's charges, the mean error was +3.5, with a standard deviation of 5.4. For the 24 with this ion, the mean error was +7.2, with a standard deviation of 5.2. For the 39 with this ligand, the mean error was +8.3, with a standard deviation of 4.2.", "log₁₀ K of binding": {"ωB97M-V": -4.5, "PBE0-D3(BJ)": -5.0, "r²SCAN-D4": -3.8, "LC-ωPBE-D3(BJ)": -5.7, "CCSD(T)": -5.0}, "agreement": "The 5 methods agree in sign, and span 1.9, or 42% of ωB97M-V's value. They share the structures and the model of the water, whose errors aren't in that spread.", "in_another_continuum": {"ωB97M-V in C-PCM": -2.6}}], "free_energy's_parts_kJ_per_mol": {"ωB97M-V energy in a vacuum": 125.4, "ωB97M-V SMD solvation": -152.8, "B3LYP-D4 nuclear motion, with spin and symmetry": 52.9, "total with no outer waters": 25.6, "ωB97M-V change to the model with outer waters": -24.9, "total with 12 outer waters": 0.7}, "species": [{"species": "[PbCl₃]⁻", "spin": "singlet", "coordination_number": 3, "shape": "trigonal pyramidal", "bonds_to_the_centre": [{"donor": "Cl", "B3LYP-D4_lengths_Å": [2.698, 2.699, 2.7], "ωB97M-V_bond_orders": [0.57, 0.57, 0.57]}], "ωB97M-V_charges_e": {"Pb": 0.97, "Cl, on average": -0.66}, "ωB97M-V_levels_eV": {"highest filled": -9.04, "lowest empty": 0.753}, "ωB97M-V_dipole_D": 11.16, "ωB97M-V_SMD_solvation_energy_kJ_per_mol": -237.1, "CCSD_T1_diagnostic": 0.0125, "B3LYP-D4_zero_point_energy_kJ_per_mol": 4.8, "B3LYP-D4_symmetric_stretch_of_the_bonds_to_the_centre_cm⁻¹": 210, "symmetry_number": 3, "searched": {"relaxations by the learned potential": 352, "constitutions ranked by DFT": 13, "forms that DFT began to relax": 15}, "other_forms": [{"form": "[PbCl₃(H₂O)]⁻", "spin": "singlet", "shape": "seesaw", "donors": {"Cl": 3, "H₂O": 1}, "free_energy_above_it_with_no_outer_waters_kJ_per_mol": {"ωB97M-V": 24.8, "PBE0-D3(BJ)": 27.2, "r²SCAN-D4": 23.9, "LC-ωPBE-D3(BJ)": 28.9}}], "forms_compared_with_outer_waters": {"about": "Each is from its own search, and as DFT left it. Their free energies are by ωB97M-V and the learned potential's vibrations, and are unsure by about 10 kJ/mol. ", "forms": [{"form": "[PbCl₃(H₂O)]⁻", "spin": "singlet", "shape": "seesaw", "donors": {"Cl": 3, "H₂O": 1}, "free_energy_kJ_per_mol": 0}, {"form": "[PbCl₃]⁻", "spin": "singlet", "shape": "trigonal pyramidal", "donors": {"Cl": 3}, "free_energy_kJ_per_mol": 0}]}, "its_clusters_with_outer_waters": [{"its_form_in_this_cluster": {"form": "[PbCl₃(H₂O)]⁻", "spin": "singlet", "shape": "seesaw", "donors": {"Cl": 3, "H₂O": 1}}, "hydrogen_bonds_given_to_the_outer_waters": 2, "hydrogen_bonds_taken_from_them": 7, "ωB97M-V_charge_on_them_e": -0.18, "B3LYP-D4_bonds_to_the_centre_Å": {"Cl": [2.765, 2.801, 2.807], "H₂O": [2.809]}, "ωB97M-V_chemical_potential_less_that_with_no_outer_waters_kJ_per_mol": 6.0}]}, {"species": "Cl⁻", "spin": "singlet", "ωB97M-V_most_negative_donor's_charge_e": -1.0, "ωB97M-V_levels_eV": {"highest filled": -8.9, "lowest empty": 2.17}, "ωB97M-V_dipole_D": 0.0, "ωB97M-V_SMD_solvation_energy_kJ_per_mol": -269.7, "CCSD_T1_diagnostic": 0.0066, "B3LYP-D4_zero_point_energy_kJ_per_mol": 0.0, "symmetry_number": 1, "its_clusters_with_outer_waters": [{"hydrogen_bonds_given_to_the_outer_waters": 0, "hydrogen_bonds_taken_from_them": 4, "ωB97M-V_charge_on_them_e": -0.25, "ωB97M-V_chemical_potential_less_that_with_no_outer_waters_kJ_per_mol": -32.2}, {"hydrogen_bonds_given_to_the_outer_waters": 0, "hydrogen_bonds_taken_from_them": 4, "ωB97M-V_charge_on_them_e": -0.27, "ωB97M-V_chemical_potential_less_that_with_no_outer_waters_kJ_per_mol": -30.5}, {"hydrogen_bonds_given_to_the_outer_waters": 0, "hydrogen_bonds_taken_from_them": 4, "ωB97M-V_charge_on_them_e": -0.26, "ωB97M-V_chemical_potential_less_that_with_no_outer_waters_kJ_per_mol": -31.9}]}, {"species": "[PbCl₄(H₂O)]²⁻", "spin": "singlet", "coordination_number": 5, "shape": "irregular, and nearest to square pyramidal", "opposite_each_other": ["Cl and Cl", "Cl and Cl"], "bonds_to_the_centre": [{"donor": "Cl", "B3LYP-D4_lengths_Å": [2.791, 2.801, 3.038, 3.06], "ωB97M-V_bond_orders": [0.47, 0.46, 0.28, 0.27]}, {"donor": "H₂O", "B3LYP-D4_lengths_Å": [2.602], "ωB97M-V_bond_orders": [0.21]}], "ωB97M-V_charges_e": {"Pb": 0.96, "Cl, on average": -0.74, "H₂O": 0.01}, "most_positive_proton": {"on": "O", "ωB97M-V_charge_e": 0.389, "B3LYP-D4_bond_length_Å": 0.982}, "ωB97M-V_levels_eV": {"highest filled": -8.543, "lowest empty": 0.658}, "ωB97M-V_dipole_D": 6.32, "ωB97M-V_SMD_solvation_energy_kJ_per_mol": -690.4, "CCSD_T1_diagnostic": 0.0111, "B3LYP-D4_zero_point_energy_kJ_per_mol": 69.1, "symmetry_number": 4, "searched": {"relaxations by the learned potential": 352, "constitutions ranked by DFT": 10, "forms that DFT began to relax": 14}, "other_forms": [{"form": "[PbCl₄]²⁻", "spin": "singlet", "shape": "seesaw", "donors": {"Cl": 4}, "free_energy_above_it_with_no_outer_waters_kJ_per_mol": {"ωB97M-V": -22.1, "PBE0-D3(BJ)": -25.9, "r²SCAN-D4": -20.9, "LC-ωPBE-D3(BJ)": -26.2}}], "B3LYP-D4_harmonic_wavenumbers_cm⁻¹": "23 45 58 62 66 69 88 129 146 156 169 199 371 637 661 1599 3505 3563", "B3LYP-D4_atoms_Å": "Pb 0.000 0.000 0.000; Cl 2.312 -1.238 -0.983; Cl 0.712 2.283 -1.440; Cl 0.244 -1.864 2.415; Cl -1.552 1.839 1.856; O 1.447 0.956 1.940; H 1.343 0.123 2.454; H 0.705 1.518 2.253", "its_clusters_with_outer_waters": [{"its_form_in_this_cluster": {"form": "[PbCl₄]²⁻", "spin": "singlet", "shape": "seesaw", "donors": {"Cl": 4}}, "hydrogen_bonds_given_to_the_outer_waters": 0, "hydrogen_bonds_taken_from_them": 10, "ωB97M-V_charge_on_them_e": -0.45, "B3LYP-D4_bonds_to_the_centre_Å": {"Cl": [2.759, 2.765, 2.956, 3.031]}, "ωB97M-V_chemical_potential_less_that_with_no_outer_waters_kJ_per_mol": -41.4}], "the_first_cluster's_B3LYP-D4_atoms_Å": "Pb 0.000 0.000 0.000; Cl 2.467 -1.416 -0.803; Cl -0.249 0.900 -2.602; Cl -1.387 -2.355 -0.380; Cl -2.589 1.313 0.873; O 1.677 1.301 2.789; H 1.234 0.425 2.891; H 0.956 1.939 2.573; O -0.299 3.135 2.153; H -0.037 3.640 1.337; H -1.068 2.599 1.863; O 1.796 -4.315 -2.207; H 1.965 -3.420 -1.857; H 1.801 -4.885 -1.406; O -0.966 4.828 4.223; H -0.268 4.710 4.885; H -0.716 4.218 3.486; O -3.984 4.454 -3.034; H -3.255 4.087 -2.481; H -3.766 5.392 -3.134; O 3.336 1.328 0.623; H 2.738 1.306 1.415; H 3.250 0.436 0.233; O 1.767 -5.797 0.208; H 1.596 -4.984 0.737; H 2.657 -6.081 0.466; O -2.284 -1.364 2.622; H -2.513 -0.485 2.256; H -2.181 -1.911 1.818; O 1.167 -3.332 1.366; H 0.301 -3.242 0.917; H 1.757 -2.796 0.791; O -1.949 3.375 -1.483; H -1.450 2.700 -1.992; H -2.304 2.857 -0.729; O 0.303 4.447 -0.151; H 1.018 3.909 -0.573; H -0.505 4.189 -0.646; O 2.172 2.826 -1.368; H 1.559 2.222 -1.828; H 2.582 2.280 -0.651; O 0.474 -1.175 3.142; H -0.503 -1.196 3.018; H 0.797 -1.919 2.591"}], "run_times": ["a search by a learned potential (OrbMol-v2, with a cheap continuum), with single points by B3LYP-D4 in C-PCM water in PySCF, 3 runs (3 to 10 atoms): 18 to 63 s each on 8 vCPUs (AMD EPYC, Intel Xeon).", "relaxation of the likeliest forms by B3LYP-D4 in C-PCM water, in PySCF, 4 runs (8 to 16 atoms): 194 to 550 s each on 8 vCPUs (AMD EPYC).", "a search by a learned potential (OrbMol-v2, with a cheap continuum), with single points and forces by B3LYP-D4 in C-PCM water in PySCF, 2 runs (14 to 16 atoms): 162 to 240 s each on 8 vCPUs (AMD EPYC, Intel Xeon).", "relaxation of the likeliest forms by B3LYP-D4 in C-PCM water, in PySCF (3 atoms): 17 s on 4 vCPUs (AMD EPYC).", "vibrations by B3LYP-D4 in C-PCM water, in PySCF, 5 runs (3 to 8 atoms): 5 to 245 s each on 4 vCPUs (AMD EPYC).", "def2-TZVPD single points in PySCF, in four functionals in SMD water, and in ωB97M-V also in C-PCM and a vacuum, 9 runs (1 to 8 atoms): 9 to 136 s each on 4 vCPUs (AMD EPYC).", "a search for forms with more bound waters by a learned potential (OrbMol-v2, with a cheap continuum), with single points by B3LYP-D4 in C-PCM water in PySCF, 2 runs (10 to 14 atoms): 29 to 58 s each on 8 vCPUs (AMD EPYC).", "a search of outer waters by a learned potential (OrbMol-v2, with a cheap continuum), 8 runs (37 to 50 atoms): 419 to 1,114 s each on 32 vCPUs (AMD EPYC, Intel Xeon).", "relaxation with outer waters by B3LYP-D4 in C-PCM water, in PySCF, 8 runs (37 to 50 atoms): 310 to 1,067 s each on 16 vCPUs (AMD EPYC, Intel Xeon).", "def2-TZVPD single points in PySCF, in three functionals in SMD water, 4 runs (40 to 44 atoms): 506 to 647 s each on 16 vCPUs (AMD EPYC, Intel Xeon).", "vibrations with outer waters by B3LYP-D4 in C-PCM water, in PySCF, 7 runs (37 to 44 atoms): 642 to 1,215 s each on 32 vCPUs (AMD EPYC, Intel Xeon).", "single point by B3LYP-D4 in C-PCM water, in PySCF (1 atoms): 11 s on 4 vCPUs (AMD EPYC).", "def2-TZVPD single points in PySCF, in three functionals in SMD water, 3 runs (37 atoms): 535 to 639 s each on 8 vCPUs (AMD EPYC, Intel Xeon)."]}